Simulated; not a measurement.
{"title": "First ligand exchange, on hydroxylated α-Al₂O₃(0001), with 15.3 bridging OH per nm²: VO(OiPr)₃ binds at O–H and loses OiPr as iPrOH", "sort": "first ligand exchange", "process": "Steps of this sort occur in a precursor's half-cycle of atomic layer deposition. These molecules and this surface are one of many combinations that were calculated for comparison, and need not be a working process.", "equation": "O–H* + VO(OiPr)₃ → O–VO(OiPr)₂* + iPrOH", "notation": "A star marks what is bound to the surface. OiPr is isopropoxo.", "surface": "hydroxylated α-Al₂O₃(0001), with 15.3 bridging OH per nm²", "molecules": ["VO(OiPr)₃, triisopropoxooxovanadium", "iPrOH, isopropanol"], "series": [{"series": "on several surfaces: VO(OiPr)₃ binds at X–H and loses OiPr as iPrOH", "what_changes": "the surface", "here": "hydroxylated α-Al₂O₃(0001), with 15.3 bridging OH per nm²"}, {"series": "on hydroxylated α-Al₂O₃(0001), with 15.3 bridging OH per nm²: VOL₃ binds at O–H and loses L as HL", "what_changes": "the ligand L", "here": "OiPr"}], "method": {"slab": "The slab was cut from the bulk crystal, with 4 Al–O₃–Al layers, of which the lowest is held. Each outer Al was replaced by three H. Its back is bare and relaxed. The cell has r²SCAN+rVV10's own lattice constants. For this record DFT relaxed all but the 35 held atoms of the slab's 154 (Al₄₉H₂₁O₈₄), in a periodic cell of 12.58 by 12.58 Å at 120° (1.37 nm²) that is 25 Å high.", "dft": "Plane-wave PAW DFT in our DFT code, with a cutoff of 540 eV (around which the plane waves fade out), the Γ point alone, Gaussian smearing of 0.01 eV and a dipole correction. Each gas is one molecule in a box, at the same cutoff. Structures were converged on r²SCAN+rVV10's own forces, to 0.03 eV/Å unless a doubt says otherwise, by our optimiser, in which a learned potential only chooses the next point. Each energy is then a single point with a search for lower electronic states, magnetic ones included. The values in HSE06-D3(BJ), rev-vdW-DF2, RPBE and ωB97M-V are such single points on r²SCAN+rVV10's structures, and not those methods' own minima or saddles. RPBE has no dispersion term, so can put a state that dispersion binds, as it does a large adsorbed molecule, far too high.", "search": "Paths were searched with the potential PET-MAD (PET-MAD-S 1.6, learned from r²SCAN without spin), with D3(BJ) added. From 28 choices of reacting atoms it relaxed 230 poses with the bonds half made, tried to climb from 42 of them to saddles, and drove the bonds from 20 other starts, and found 44 paths, repeats included. The choices were of these sorts: at an OH bonded to two Al, with that group's own hydrogen; at an OH bonded to two Al, with the proton of a neighbour, an OH bonded to two Al; at an OH bonded to two Al, with that group's own hydrogen, from a start that also touches an OH bonded to two Al. A second learned potential made 163 further searches for saddles and relaxed 200 poses of the adsorbed gas. 5 of the lowest paths were then tried in DFT. The record gives one that runs downhill from the gas if there is one, and otherwise the lowest, preferring those without side reactions. Each saddle has a negative curvature in DFT, and was followed down on both sides. A lower path, or another reaction altogether, may exist. Any barrier between the gas and the path's start wasn't searched for in DFT.", "zero_point_terms": "They are harmonic, from the vibrations of 15 atoms at and around the reacting bonds, with all the others held. Each is for r²SCAN+rVV10's own states, and needn't suit a method whose value is between others. None is given for a value whose free molecule isn't wholly among those atoms.", "warnings": "The optimiser's points go through the program's interface for dynamics, which can warn of a trajectory's energy whenever the search jumps to an unrelated structure. A real change of electronic state at a given structure shows against its single point, and is then listed as a doubt."}, "known_errors": ["This sort of step missed our check against measurements. Against 4 measured apparent activation energies, of silanes with silica's OH and of water with Al–CH₃, with zero-point terms added, r²SCAN+rVV10 was off by 0.27 eV on average (31% of their mean size), and too low in 2. On the same structures the error was 0.26 eV (30%) in HSE06-D3(BJ), 0.28 eV (33%) in rev-vdW-DF2, 0.48 eV (56%) in RPBE. Of 5 differences over 0.3 eV between those cases, r²SCAN+rVV10 had the right sign in 3, and was off by 0.45 eV (55%) on average. One reference was measured in supercritical CO₂, and one is our slope through two measured rates. No barrier of a metal precursor, or on a nitride, was checked. As a rough test of energies, one molecule's ligand exchanges in r²SCAN+rVV10 released this share of a whole cycle's measured heat, which includes the film's condensation: 72% for Al₂O₃.", "In 97 random steps of this kind, searched with one potential, a second search with twice the tries found a path more than 0.1 eV lower, or one with no barrier, in 16, where barriers averaged 0.9 eV. Three slower ones hadn't ended, and neither search can find a mechanism that wasn't among its routes.", "On our structures, mostly of non-metals, VASP's single points repeated 133 of r²SCAN+rVV10's barriers to 0.008 eV on average (1% of their mean size), and 159 reaction energies to 0.012 eV (1%). A finer k-mesh moved such values by under 0.01 eV on average (under 1%), and by 0.17 eV at most.", "Energies are electronic ones, extrapolated to no smearing, with no zero-point, thermal or entropy terms and no spin–orbit coupling. They hold for this slab and coverage, and the slab's size wasn't varied for this case."], "reacting_bonds": {"site_and_mechanism": "at an OH bonded to two Al, with the proton of a neighbour, an OH bonded to two Al", "bonds_to_form": ["H144–O160", "V155–O128"], "bonds_to_break": ["O124–H144"], "pairs_that_the_search_drew_together": ["H151–O124"], "bonds_free_to_break_or_stay": ["V155–O160", "O128–H151"]}, "outcome": "Two saddles were found on the path.", "values": [{"quantity": "barrier", "definition": "The energy of saddle 2 less that of the path's start. It's the path's largest rise from a minimum to a later saddle.", "eV": {"r²SCAN+rVV10": 1.05, "HSE06-D3(BJ)": 1.16, "rev-vdW-DF2": 0.98, "RPBE": 1.32, "ωB97M-V": 1.31}, "agreement": "The slab's 4 methods with dispersion span 0.33 eV, or 31% of r²SCAN+rVV10's value.", "zero_point_term_to_add_eV": {"r²SCAN+rVV10": -0.09}}, {"quantity": "saddle's energy from the gas", "definition": "The energy of saddle 2 less that of the reactants apart. It's negative where the saddle lies below the gas's level.", "eV": {"r²SCAN+rVV10": -0.47, "HSE06-D3(BJ)": -0.48, "rev-vdW-DF2": -0.35, "RPBE": 1.94, "ωB97M-V": -0.31}, "agreement": "The slab's 4 methods with dispersion agree on the sign, and span 0.17 eV, or 36% of r²SCAN+rVV10's value. RPBE, without dispersion, has the opposite sign to r²SCAN+rVV10."}, {"quantity": "reverse barrier", "definition": "The energy of saddle 2 less that of the path's end. It's the largest such rise on the way back from the path's end.", "eV": {"r²SCAN+rVV10": 0.46, "HSE06-D3(BJ)": 0.55, "rev-vdW-DF2": 0.38, "RPBE": 0.57, "ωB97M-V": 0.63}, "agreement": "The slab's 4 methods with dispersion span 0.25 eV, or 54% of r²SCAN+rVV10's value.", "zero_point_term_to_add_eV": {"r²SCAN+rVV10": -0.11}}, {"quantity": "largest rise", "definition": "Each method's own largest rise from one state to a later one, between the reactants and the products, among the states that it calculated. In r²SCAN+rVV10 it's from the path's start to saddle 2.", "eV": {"r²SCAN+rVV10": 1.05, "HSE06-D3(BJ)": 1.16, "rev-vdW-DF2": 0.98, "RPBE": 1.94, "ωB97M-V": 1.31}, "agreement": "The slab's 4 methods with dispersion span 0.33 eV, or 31% of r²SCAN+rVV10's value.", "zero_point_term_to_add_eV": {"r²SCAN+rVV10": -0.09}}, {"quantity": "adsorption energy", "definition": "The energy of the path's start less that of the reactants apart. It's negative where the gas binds, before it reacts. Only places near the reacting sites were searched.", "eV": {"r²SCAN+rVV10": -1.52, "HSE06-D3(BJ)": -1.64, "rev-vdW-DF2": -1.33, "RPBE": 0.62, "ωB97M-V": -1.62}, "agreement": "The slab's 4 methods with dispersion agree on the sign, and span 0.31 eV, or 20% of r²SCAN+rVV10's value. RPBE, without dispersion, has the opposite sign to r²SCAN+rVV10."}, {"quantity": "reaction energy", "definition": "The energy of the products apart less that of the reactants apart. It's negative where the step releases energy. The surface after was relaxed from this path's end, and may not be in its lowest form.", "eV": {"r²SCAN+rVV10": -0.59, "HSE06-D3(BJ)": -0.81, "rev-vdW-DF2": -0.49, "RPBE": 0.46, "ωB97M-V": -0.66}, "agreement": "The slab's 4 methods with dispersion agree on the sign, and span 0.32 eV, or 54% of r²SCAN+rVV10's value. RPBE, without dispersion, has the opposite sign to r²SCAN+rVV10."}, {"quantity": "reaction energy to the lowest product found", "definition": "The same equation's energy, to the lowest product of a separate search over sites and conformers, which a learned potential proposed and DFT relaxed. No path to that product was calculated. This case's series take this value. Its route or site, before it relaxed: at an OH bonded to two Al, with that group's own hydrogen, from a start that also touches an OH bonded to two Al. In it O114 is bonded to V155, Al110 and Al100; O128 is bonded to H151, Al109 and Al100; V155 is bonded to O156, O114, O160 and O182.", "eV": {"r²SCAN+rVV10": -0.74, "HSE06-D3(BJ)": -0.95, "rev-vdW-DF2": -0.63, "RPBE": 0.27, "ωB97M-V": -0.81}, "agreement": "The slab's 4 methods with dispersion agree on the sign, and span 0.32 eV, or 43% of r²SCAN+rVV10's value. RPBE, without dispersion, has the opposite sign to r²SCAN+rVV10."}, {"quantity": "reaction energy before anything leaves", "definition": "The energy of the path's end less that of the reactants apart.", "eV": {"r²SCAN+rVV10": -0.93, "HSE06-D3(BJ)": -1.03, "rev-vdW-DF2": -0.73, "RPBE": 1.38, "ωB97M-V": -0.94}, "agreement": "The slab's 4 methods with dispersion agree on the sign, and span 0.30 eV, or 32% of r²SCAN+rVV10's value. RPBE, without dispersion, has the opposite sign to r²SCAN+rVV10."}, {"quantity": "desorption energy of what leaves", "definition": "The energy of the products apart less that of the path's end. It includes the surface's relaxation afterwards, and no barrier to it was searched for.", "eV": {"r²SCAN+rVV10": 0.34, "HSE06-D3(BJ)": 0.22, "rev-vdW-DF2": 0.24, "RPBE": -0.92, "ωB97M-V": 0.28}, "agreement": "The slab's 4 methods with dispersion agree on the sign, and span 0.12 eV, or 35% of r²SCAN+rVV10's value. RPBE, without dispersion, has the opposite sign to r²SCAN+rVV10."}], "rate_constants": {"about": "log₁₀ of rates in s⁻¹ over one saddle at one site, by harmonic transition-state theory. Each takes its method's energies, and r²SCAN+rVV10's quantum vibrations of the atoms that the zero-point terms cover, with those under 50 cm⁻¹ raised to that. The spread is that of the methods with dispersion. It isn't the whole error, since tunnelling, other paths, anharmonic motion and the other atoms' entropy are left out. None is given where a barrier is too low for the theory, or from a molecule that the method binds by under 3kT. They haven't been checked against measurements, and aren't rates of growth or etching.", "tables": [{"of": "From the path's start over saddle 2. The molecule can desorb instead, so this doesn't rank gases by how readily they react.", "rates": [{"celsius": 100, "log10_per_second": {"r²SCAN+rVV10": -0.5, "HSE06-D3(BJ)": -2.0, "rev-vdW-DF2": 0.4, "RPBE": null, "ωB97M-V": -4.1}, "spread_in_decades": 4.5}, {"celsius": 200, "log10_per_second": {"r²SCAN+rVV10": 2.2, "HSE06-D3(BJ)": 1.0, "rev-vdW-DF2": 2.9, "RPBE": null, "ωB97M-V": -0.6}, "spread_in_decades": 3.5}, {"celsius": 300, "log10_per_second": {"r²SCAN+rVV10": 3.9, "HSE06-D3(BJ)": 2.9, "rev-vdW-DF2": 4.6, "RPBE": null, "ωB97M-V": 1.6}, "spread_in_decades": 3.0}, {"celsius": 400, "log10_per_second": {"r²SCAN+rVV10": 5.2, "HSE06-D3(BJ)": 4.3, "rev-vdW-DF2": 5.7, "RPBE": null, "ωB97M-V": 3.2}, "spread_in_decades": 2.5}]}, {"of": "Backwards from the path's end over saddle 2. The molecule can desorb instead, so this doesn't rank gases by how readily they react.", "rates": [{"celsius": 100, "log10_per_second": {"r²SCAN+rVV10": 7.7, "HSE06-D3(BJ)": 6.4, "rev-vdW-DF2": 8.7, "RPBE": null, "ωB97M-V": 5.5}, "spread_in_decades": 3.2}, {"celsius": 200, "log10_per_second": {"r²SCAN+rVV10": 8.7, "HSE06-D3(BJ)": 7.7, "rev-vdW-DF2": 9.5, "RPBE": null, "ωB97M-V": 7.0}, "spread_in_decades": 2.5}, {"celsius": 300, "log10_per_second": {"r²SCAN+rVV10": 9.4, "HSE06-D3(BJ)": 8.6, "rev-vdW-DF2": 10.1, "RPBE": null, "ωB97M-V": 7.9}, "spread_in_decades": 2.2}, {"celsius": 400, "log10_per_second": {"r²SCAN+rVV10": 9.9, "HSE06-D3(BJ)": 9.2, "rev-vdW-DF2": 10.4, "RPBE": null, "ωB97M-V": 8.6}, "spread_in_decades": 1.8}]}]}, "states": {"about": "All of these are r²SCAN+rVV10's, unless a key names another method. An atom's number is its place in the cell, and a bonded neighbour is any atom within about 1.3 times the sum of the covalent radii, which at a saddle can be a mere contact. Energies count from the surface before the step, with any arriving gas far away. An imaginary wavenumber is from DFT's curvature along a direction that the optimiser's model gave, so its size is a lower limit. Stiff vibrations are the harmonic ones above 1300 cm⁻¹, of the atoms around the reacting bonds alone. A slab's gap and edges are those of the whole thin slab at its k-points, surface states and underside included, so they aren't the material's own. Where a molecule has no bound empty level, its LUMO is a state of its box. The dipole is the whole cell's, and is positive where its positive end is on top.", "in_order": [{"state": "the surface before the step", "is": "a minimum", "lengths_Å": {"O124–H144": 0.96, "H151–O124": 2.08, "O128–H151": 0.97}, "stiff_vibrations_per_cm": [3614, 3893], "bonded_neighbours_Å": {"O124": "H144 0.96, Al110 1.82, Al103 1.93", "O128": "H151 0.97, Al109 1.82, Al100 1.93", "H144": "O124 0.96", "H151": "O128 0.97"}, "bader_charges_e": {"O124": -1.44, "O128": -1.5, "H144": 0.57, "H151": 0.62}, "gap_eV": {"r²SCAN+rVV10": 5.0, "HSE06-D3(BJ)": 5.69}, "band_edges_from_the_vacuum_eV": {"r²SCAN+rVV10": {"highest_filled": -5.57, "lowest_empty": -0.57}, "HSE06-D3(BJ)": {"highest_filled": -6.32, "lowest_empty": -0.63}}, "dipole_e_Å": 0.84}, {"state": "the arriving gas", "is": "a molecule of VC₉H₂₁O₄", "lengths_Å": {"V155–O160": 1.77}, "stiff_vibrations_per_cm": [1303, 1349, 2993], "bonded_neighbours_Å": {"V155": "O156 1.59, O171 1.77, O160 1.77, O182 1.77", "O160": "C158 1.43, V155 1.77"}, "bader_charges_e": {"V155": 2.24, "O160": -1.09}, "homo_lumo_gap_eV": {"r²SCAN+rVV10": 4.06, "HSE06-D3(BJ)": 5.27}}, {"state": "the path's start", "is": "a minimum", "energy_eV": -1.52, "lengths_Å": {"H144–O160": 2.37, "V155–O128": 2.67, "O124–H144": 0.96, "H151–O124": 2.08, "V155–O160": 1.79, "O128–H151": 0.98}, "stiff_vibrations_per_cm": [1310, 1346, 2999, 3524, 3902], "bonded_neighbours_Å": {"O124": "H144 0.96, Al110 1.81, Al103 1.90", "O128": "H151 0.98, Al109 1.85, Al100 2.01", "H144": "O124 0.96", "H151": "O128 0.98", "V155": "O156 1.58, O182 1.79, O160 1.79, O171 1.80", "O160": "C158 1.44, V155 1.79"}, "bader_charges_e": {"O124": -1.45, "O128": -1.49, "H144": 0.59, "H151": 0.62, "V155": 2.24, "O160": -1.1, "sum over the atoms from the gas": 0.01}, "gap_eV": {"r²SCAN+rVV10": 2.56, "HSE06-D3(BJ)": 3.79}, "dipole_e_Å": 0.99}, {"state": "saddle 1", "is": "a saddle", "energy_eV": -0.5, "lengths_Å": {"H144–O160": 1.72, "V155–O128": 2.13, "O124–H144": 0.99, "H151–O124": 1.01, "V155–O160": 1.85, "O128–H151": 1.84}, "angles_deg": {"O124–H144–O160": 141, "V155–O160–H144": 114, "O160–V155–O128": 87, "H151–O128–V155": 98}, "imaginary_wavenumber_per_cm": 103, "stiff_vibrations_per_cm": [1315, 1335, 1682, 2945, 3009, 3341], "bonded_neighbours_Å": {"O124": "H144 0.99, H151 1.01, Al110 1.94, Al103 2.14", "O128": "Al109 1.83, Al100 1.99, V155 2.13", "H144": "O124 0.99", "H151": "O124 1.01", "V155": "O156 1.61, O171 1.82, O182 1.83, O160 1.85, O128 2.13", "O160": "C158 1.43, V155 1.85"}, "bader_charges_e": {"O124": -1.39, "O128": -1.54, "H144": 0.65, "H151": 0.66, "V155": 2.27, "O160": -1.14}, "gap_eV": {"r²SCAN+rVV10": 2.93, "HSE06-D3(BJ)": 4.13}, "dipole_e_Å": 0.78}, {"state": "intermediate 1", "is": "a minimum", "energy_eV": -0.51, "lengths_Å": {"H144–O160": 1.58, "V155–O128": 2.06, "O124–H144": 1.01, "H151–O124": 1.0, "V155–O160": 1.88, "O128–H151": 2.16}}, {"state": "saddle 2", "is": "a saddle", "energy_eV": -0.47, "lengths_Å": {"H144–O160": 1.21, "V155–O128": 1.97, "O124–H144": 1.18, "H151–O124": 0.99, "V155–O160": 1.96, "O128–H151": 2.26}, "angles_deg": {"O124–H144–O160": 165, "V155–O160–H144": 118, "O160–V155–O128": 86, "H151–O128–V155": 99}, "imaginary_wavenumber_per_cm": 192, "stiff_vibrations_per_cm": [1309, 1319, 1369, 1753, 3048, 3343], "bonded_neighbours_Å": {"O124": "H151 0.99, H144 1.18, Al110 1.89, Al103 2.04", "O128": "Al109 1.86, Al100 2.03, V155 1.97", "H144": "O124 1.18, O160 1.21", "H151": "O124 0.99", "V155": "O156 1.62, O171 1.78, O182 1.85, O160 1.96, O128 1.97", "O160": "H144 1.21, C158 1.44, V155 1.96"}, "bader_charges_e": {"O124": -1.43, "O128": -1.47, "H144": 0.65, "H151": 0.64, "V155": 2.27, "O160": -1.17}, "gap_eV": {"r²SCAN+rVV10": 2.88, "HSE06-D3(BJ)": 4.08}, "dipole_e_Å": 0.84}, {"state": "the path's end", "is": "a minimum", "energy_eV": -0.93, "lengths_Å": {"H144–O160": 1.0, "V155–O128": 1.79, "O124–H144": 1.56, "H151–O124": 0.98, "V155–O160": 2.27, "O128–H151": 2.33}, "stiff_vibrations_per_cm": [1364, 1478, 3013, 3046, 3512], "bonded_neighbours_Å": {"O124": "H151 0.98, Al110 1.84, Al103 1.91", "O128": "V155 1.79, Al109 1.88, Al100 2.18", "H144": "O160 1.00", "H151": "O124 0.98", "V155": "O156 1.60, O128 1.79, O171 1.81, O182 1.83, O160 2.27", "O160": "H144 1.00, C158 1.43, V155 2.27"}, "bader_charges_e": {"O124": -1.47, "O128": -1.33, "H144": 0.64, "H151": 0.62, "V155": 2.27, "O160": -1.22}, "gap_eV": {"r²SCAN+rVV10": 2.79, "HSE06-D3(BJ)": 4.07}, "dipole_e_Å": 0.7}, {"state": "the surface after the step", "is": "a minimum", "lengths_Å": {"V155–O128": 1.74, "H151–O124": 0.97, "O128–H151": 2.24}, "stiff_vibrations_per_cm": [3664], "bonded_neighbours_Å": {"O124": "H151 0.97, Al110 1.81, Al103 1.90", "O128": "V155 1.74, Al109 1.87, Al100 2.08", "H151": "O124 0.97", "V155": "O156 1.59, O128 1.74, O182 1.78, O171 1.78"}, "bader_charges_e": {"O124": -1.49, "O128": -1.31, "H151": 0.61, "V155": 2.24}, "gap_eV": {"r²SCAN+rVV10": 3.06, "HSE06-D3(BJ)": 4.3}, "band_edges_from_the_vacuum_eV": {"r²SCAN+rVV10": {"highest_filled": -5.55, "lowest_empty": -2.49}, "HSE06-D3(BJ)": {"highest_filled": -6.33, "lowest_empty": -2.03}}, "dipole_e_Å": 0.85}, {"state": "the leaving gas", "is": "a molecule of C₃H₈O", "lengths_Å": {"H144–O160": 0.96}, "stiff_vibrations_per_cm": [1339, 1390, 2951, 3813], "bonded_neighbours_Å": {"H144": "O160 0.96", "O160": "H144 0.96, C158 1.43"}, "bader_charges_e": {"H144": 0.55, "O160": -1.11}, "homo_lumo_gap_eV": {"r²SCAN+rVV10": 6.3, "HSE06-D3(BJ)": 6.89}}]}, "structures": {"about": "Positions in Å of the reacting groups and the atoms that hold them, with the vacuum along +z. The slab is periodic in its plane, so two bonded atoms may be printed a cell apart. The minima and saddles are r²SCAN+rVV10's.", "the path's start": "Al100 1.79 5.19 11.40; Al103 5.39 8.29 11.38; Al109 3.58 3.12 11.71; Al110 2.67 7.79 11.72; O124 4.22 7.32 12.53; O128 3.21 4.63 12.72; H144 4.38 7.40 13.47; H151 3.96 5.25 12.62; V155 3.31 4.60 15.39; O156 3.33 4.61 16.97; C157 3.77 8.46 15.79; C158 2.72 7.39 15.98; C159 1.32 7.92 15.73; O160 2.98 6.32 15.05; H161 4.78 8.04 15.87; H162 3.66 8.94 14.82; H163 3.66 9.23 16.56; H164 2.79 6.96 16.99; H165 0.58 7.12 15.83; H166 1.08 8.71 16.45; H167 1.27 8.33 14.72; C168 7.20 4.41 15.82; C169 5.96 3.55 16.00; C170 6.24 2.08 15.76; O171 4.96 3.98 15.05; H172 7.93 4.18 16.60; H173 7.66 4.21 14.85; H174 6.95 5.47 15.89; H175 5.54 3.71 17.00; H176 6.64 1.93 14.76; H177 5.33 1.49 15.87; H178 6.98 1.72 16.49; C179 1.15 1.30 15.73; C180 1.18 2.77 16.08; C181 -0.21 3.38 16.13; O182 1.95 3.47 15.10; H183 0.61 0.74 16.50; H184 2.16 0.90 15.66; H185 0.63 1.16 14.77; H186 1.67 2.91 17.05; H187 -0.81 2.90 16.90; H188 -0.16 4.45 16.34; H189 -0.71 3.23 15.17", "saddle 1": "Al100 1.79 5.17 11.48; Al103 5.44 8.31 11.31; Al109 3.57 3.20 11.78; Al110 2.62 7.80 11.66; O124 4.18 7.17 12.60; O128 3.18 4.66 12.81; H144 4.02 7.24 13.57; H151 4.20 6.16 12.50; V155 3.30 4.66 14.94; O156 3.27 4.70 16.54; C157 3.88 8.56 15.79; C158 2.88 7.42 15.91; C159 1.45 7.91 15.84; O160 3.11 6.51 14.83; H161 4.90 8.18 15.76; H162 3.68 9.14 14.88; H163 3.79 9.24 16.65; H164 3.05 6.87 16.84; H165 0.75 7.07 15.91; H166 1.24 8.60 16.67; H167 1.29 8.42 14.90; C168 7.12 4.49 15.85; C169 5.86 3.64 15.93; C170 6.17 2.16 15.80; O171 4.99 4.02 14.86; H172 7.77 4.28 16.70; H173 7.66 4.27 14.93; H174 6.87 5.56 15.88; H175 5.33 3.85 16.87; H176 6.68 1.97 14.86; H177 5.25 1.57 15.83; H178 6.81 1.83 16.63; C179 1.18 1.38 15.75; C180 1.22 2.89 15.97; C181 -0.17 3.48 16.09; O182 1.89 3.49 14.87; H183 0.72 0.89 16.61; H184 2.19 0.99 15.64; H185 0.59 1.15 14.86; H186 1.79 3.12 16.88; H187 -0.69 3.08 16.97; H188 -0.13 4.57 16.18; H189 -0.77 3.23 15.21", "saddle 2": "Al100 1.79 5.17 11.46; Al103 5.43 8.32 11.35; Al109 3.56 3.16 11.76; Al110 2.66 7.78 11.67; O124 4.23 7.24 12.59; O128 3.13 4.59 12.86; H144 3.88 7.01 13.69; H151 4.52 6.31 12.40; V155 3.31 4.57 14.83; O156 3.06 4.80 16.41; C157 4.22 8.62 15.59; C158 3.28 7.45 15.80; C159 1.83 7.89 15.90; O160 3.41 6.53 14.70; H161 5.24 8.27 15.40; H162 3.89 9.23 14.75; H163 4.23 9.24 16.49; H164 3.56 6.89 16.70; H165 1.18 7.02 16.05; H166 1.69 8.56 16.75; H167 1.54 8.41 14.98; C168 6.94 4.44 16.09; C169 5.74 3.51 16.06; C170 6.14 2.05 15.91; O171 4.94 3.86 14.93; H172 7.56 4.23 16.96; H173 7.55 4.28 15.19; H174 6.62 5.48 16.13; H175 5.13 3.66 16.95; H176 6.73 1.92 15.00; H177 5.26 1.41 15.84; H178 6.73 1.73 16.77; C179 1.16 1.22 15.73; C180 1.34 2.72 15.95; C181 0.02 3.43 16.17; O182 1.99 3.26 14.81; H183 0.72 0.76 16.61; H184 2.13 0.74 15.55; H185 0.50 1.05 14.88; H186 1.99 2.89 16.82; H187 -0.49 3.04 17.06; H188 0.19 4.50 16.30; H189 -0.63 3.28 15.31", "the path's end": "Al100 1.75 5.22 11.39; Al103 5.41 8.29 11.36; Al109 3.58 3.13 11.73; Al110 2.70 7.79 11.70; O124 4.27 7.32 12.55; O128 3.16 4.54 12.91; H144 3.84 7.18 14.04; H151 4.53 6.38 12.49; V155 3.39 4.41 14.68; O156 2.18 4.71 15.68; C157 3.88 8.73 15.98; C158 2.97 7.52 15.87; C159 1.52 7.92 15.65; O160 3.44 6.68 14.81; H161 4.93 8.43 16.10; H162 3.80 9.35 15.08; H163 3.60 9.35 16.84; H164 3.04 6.91 16.78; H165 0.89 7.03 15.55; H166 1.16 8.51 16.49; H167 1.46 8.52 14.74; C168 7.04 5.87 15.78; C169 5.76 5.23 16.28; C170 6.01 4.17 17.35; O171 5.12 4.62 15.17; H172 7.58 6.35 16.60; H173 7.68 5.10 15.35; H174 6.82 6.62 15.02; H175 5.10 6.01 16.68; H176 6.64 3.38 16.95; H177 5.06 3.73 17.68; H178 6.50 4.61 18.21; C179 3.64 0.62 16.18; C180 2.86 1.91 16.02; C181 1.37 1.68 15.83; O182 3.40 2.60 14.89; H183 3.25 0.05 17.03; H184 4.69 0.83 16.35; H185 3.56 0.01 15.28; H186 3.00 2.54 16.90; H187 0.94 1.22 16.72; H188 0.86 2.62 15.65; H189 1.17 1.01 14.98"}, "run_times": ["search for the step's paths with the learned potential PET-MAD and D3(BJ) (189 atoms): 9,772 s on 16 vCPUs (AMD EPYC).", "first guesses at the step's saddles with the learned potential PET-MAD and D3(BJ) (189 atoms): 571 s on 16 vCPUs (Intel Xeon).", "searches for saddles and their ends with a learned potential, and not DFT, 3 runs (189 atoms): 44 to 478 s each on one shared H100.", "turning groups about their bonds, with no energies: 4 s on 4 vCPUs (AMD EPYC).", "relaxations with a learned potential, and not DFT, 2 runs (177 to 189 atoms): 46 to 55 s each on one shared H100.", "checks of the proposed structures with the learned potential PET-MAD and D3(BJ), 2 runs (189 atoms): 55 to 311 s each on 8 vCPUs (Intel Xeon).", "r²SCAN+rVV10 relaxation in our DFT code, with the learned potential PET-MAD choosing the steps, 10 runs (154 to 189 atoms): 34 to 146 s each on 16 vCPUs (AMD EPYC, Intel Xeon).", "r²SCAN+rVV10 single point in our DFT code, with a search for lower electronic states, 15 runs (154 to 189 atoms): 48 to 458 s each on 16 vCPUs (AMD EPYC, AMD EPYC 9755, Intel Xeon, Intel Xeon 6975P-C).", "r²SCAN+rVV10 relaxation of a molecule in our DFT code, with the learned potential PET-MAD choosing the steps (35 atoms): 56 s on 16 vCPUs (Intel Xeon).", "r²SCAN+rVV10 single point of a molecule in our DFT code, with a search for lower electronic states (35 atoms): 51 s on 16 vCPUs (AMD EPYC).", "r²SCAN+rVV10 search for saddles and their ends in our DFT code, with the learned potential PET-MAD choosing the steps, 3 runs (189 atoms): 310 to 805 s each on 16 vCPUs (AMD EPYC, Intel Xeon).", "search for the lowest product with the learned potential PET-MAD and D3(BJ) (189 atoms): 709 s on 16 vCPUs (AMD EPYC).", "r²SCAN+rVV10 relaxation of a molecule in our DFT code, with the learned potential PET-MAD choosing the steps, 2 runs (12 atoms): 30 to 38 s each on 8 vCPUs (AMD EPYC).", "r²SCAN+rVV10 single point of a molecule in our DFT code, with a search for lower electronic states, 2 runs (12 atoms): 24 to 38 s each on 8 vCPUs (AMD EPYC).", "rev-vdW-DF2 single point in our DFT code, with a search for lower electronic states, 2 runs (154 to 177 atoms): 30 to 55 s each on 16 vCPUs (AMD EPYC).", "RPBE single point in our DFT code, with a search for lower electronic states, 2 runs (154 to 177 atoms): 27 to 64 s each on 16 vCPUs (AMD EPYC, Intel Xeon).", "HSE06-D3(BJ) single point in our DFT code, with a search for lower electronic states, 2 runs (154 to 177 atoms): 18 s each on one H100.", "ωB97M-V single point in our DFT code, with a search for lower electronic states (177 atoms): 29 s on one H100.", "rev-vdW-DF2 single point of a molecule in our DFT code, with a search for lower electronic states (35 atoms): 38 s on 16 vCPUs (AMD EPYC).", "RPBE single point of a molecule in our DFT code, with a search for lower electronic states (35 atoms): 22 s on 16 vCPUs (AMD EPYC).", "HSE06-D3(BJ) single point of a molecule in our DFT code, with a search for lower electronic states (35 atoms): 92 s on 16 vCPUs (AMD EPYC).", "ωB97M-V single point of a molecule in our DFT code, with a search for lower electronic states (35 atoms): 306 s on 16 vCPUs (AMD EPYC).", "rev-vdW-DF2 single point of a molecule in our DFT code, with a search for lower electronic states (12 atoms): 19 s on 8 vCPUs (AMD EPYC).", "RPBE single point of a molecule in our DFT code, with a search for lower electronic states (12 atoms): 9 s on 8 vCPUs (AMD EPYC).", "HSE06-D3(BJ) single point of a molecule in our DFT code, with a search for lower electronic states (12 atoms): 24 s on 8 vCPUs (AMD EPYC).", "ωB97M-V single point of a molecule in our DFT code, with a search for lower electronic states (12 atoms): 63 s on 8 vCPUs (AMD EPYC).", "ωB97M-V single point in our DFT code, with a search for lower electronic states (154 atoms): 21 s on one H200.", "rev-vdW-DF2 single points on 5 structures in our DFT code, with a search for lower electronic states (189 atoms): 597 s on 16 vCPUs (Intel Xeon).", "RPBE single points on 5 structures in our DFT code, with a search for lower electronic states (189 atoms): 211 s on 16 vCPUs (AMD EPYC).", "HSE06-D3(BJ) single points on 5 structures in our DFT code, with a search for lower electronic states (189 atoms): 85 s on one H100.", "ωB97M-V single points on 5 structures in our DFT code, with a search for lower electronic states (189 atoms): 170 s on one H100.", "r²SCAN+rVV10 force constants by finite differences in our DFT code, 7 runs (35 to 189 atoms): 337 to 975 s each on 16 vCPUs (AMD EPYC, Intel Xeon).", "r²SCAN+rVV10 force constants by finite differences in our DFT code (12 atoms): 89 s on 8 vCPUs (AMD EPYC)."]}